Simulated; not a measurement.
{"formula": "CePaS4", "space_group": "I4_1/amd", "property": "orbital make-up of the electronic states", "method": {"name": "r²SCAN, with Löwdin's projections of the states", "program": "our DFT code", "known_error": "In our tests on 61 crystals, our DFT code and VASP agreed within 0.05 eV on a centre and 1 point on a share nine times in ten, but another choice of orbitals often changes a share by 10 to 60% of itself, and typically moves a centre by 0.1 eV, or by 0.3 for an early metal's d and 0.7 for a metal's p."}, "notes": ["Our DFT code projects the states on free atoms' orbitals, made orthogonal by Löwdin's method, and our own script averages over energy, so counts and shares are approximate.", "A shell's centre is the mean energy of the middle 80% of its filled states, over all its element's atoms, and its marks are the means around their 10% and 90% points. Its count includes its share of the bonds, so a formally empty shell has one too.", "In reality the 5f states of Pa are much changed by spin–orbit coupling and by correlation, which are left out, so their figures are only a rough guide.", "The shares of the highest filled and the lowest empty state are means over any states that are degenerate with them. Those within 0.3 eV can differ, since a flatter band nearby can outweigh that state.", "The rest of the states lies in shells that aren't named, such as most elements' outer s, or in no orbital, as between the atoms. Most metals' empty p shells aren't projected on, so their neighbours' counts and shares take in part of that weight.", "The d shells of Ce and Pa are wide enough to take in part of the neighbours' states, so their weight in the filled states can be too high.", "These states are calculated without spin–orbit coupling, which would split Ce 4f.", "The remaining notes are on the crystal's structure and ground state.", "Few compounds of Pa have been made, so a missing competing phase is likelier than usual.", "r²SCAN leaves the 4f electron of trivalent Ce at the Fermi level, which can make an insulator a metal. A partly filled 4f shell has several states in r²SCAN, and a calculation can end in one that is up to 0.1 eV per atom above the lowest.", "Spin–orbit coupling, which is left out, splits the 5f bands of protactinium, and may change the band gap markedly.", "Beside the open 4f shell of trivalent Ce, Eu or Yb, the gap in r²SCAN usually opens at the 4f levels, and was 4 to 8 times too narrow in our tests on five oxides.", "r²SCAN can choose the wrong magnetic order, or give one to a crystal that really has none."], "caution": "The crystal's structure or ground state is in some doubt; see the notes after the results.", "values": {"filled_shells": {"Ce 5d": {"electrons_per_atom": 1.8, "centre_eV": null, "lower_mark_eV": null, "upper_mark_eV": -2.0}, "Ce 4f": {"electrons_per_atom": 1.2, "centre_eV": -0.52, "lower_mark_eV": -2.7, "upper_mark_eV": 0.0}, "Pa 6d": {"electrons_per_atom": 2.5, "centre_eV": null, "lower_mark_eV": null, "upper_mark_eV": -2.5}, "Pa 5f": {"electrons_per_atom": 1.7, "centre_eV": -2.63, "lower_mark_eV": -4.1, "upper_mark_eV": -1.4}, "S 3p": {"electrons_per_atom": 4.4, "centre_eV": -3.43, "lower_mark_eV": -5.0, "upper_mark_eV": -1.8}}, "shares_within_0.3_eV_of_the_valence_band_top_percent": {"Ce 4f": 87, "Pa 5f": 10, "S 3p": 1, "Pa 6d": 1, "Ce 5d": 1, "the rest": 1}, "shares_within_0.3_eV_of_the_conduction_band_bottom_percent": {"Pa 5f": 89, "Ce 4f": 4, "S 3p": 2, "Ce 5d": 2, "Pa 6d": 2, "the rest": 1}, "shares_of_the_highest_filled_state_percent": {"Ce 4f": 84, "Pa 5f": 10, "S 3p": 4, "Ce 5d": 1, "the rest": 1}, "shares_of_the_lowest_empty_state_percent": {"Pa 5f": 90, "Ce 5d": 5, "Ce 4f": 2, "Pa 6d": 2, "S 3p": 1, "the rest": 1}}, "structure": {"origin_choice": 2, "cell": {"a": 6.599, "c": 13.05}, "sites": [["Ce", "4a", 0, 0.75, 0.125], ["Pa", "4b", 0, 0.25, 0.375], ["S", "16f", 0.2651, 0, 0]], "relaxed_in": "r²SCAN", "starting_structure": "a guess, made by putting other elements into another crystal's structure, and relaxing or resizing it with learned potentials"}, "ground_state": {"method": "r²SCAN", "program": "our DFT code", "energy_above_hull_meV_per_atom": 0, "magnetic_order": "antiferromagnetic", "kind_of_order_is_decided_in_this_method": false}, "notes_on_the_results": {"notes": ["Part of Ce 5d lies far down, among the s bands, which pull its lower mark down to −13.0 eV, and can pull its centre too, which comes out at −4.90 eV, so neither is given as a value.", "Part of Pa 6d lies far down, among the s bands, which pull its lower mark down to −13.1 eV, and can pull its centre too, which comes out at −5.94 eV, so neither is given as a value.", "Energies are from the valence-band top, and states are counted down to −12 eV, or −17 for Ce 5d, Pa 6d and S 3p. A shell may have gaps between its marks, so its centre is a mean and needn't be a level. Weight in a distant band can pull a mark far out, and the centre too.", "The remaining notes are on the crystal's structure and ground state.", "The magnetic order is undecided, since the states that were compared may fill their orbitals differently."]}, "run_times": {"this_property": ["Our DFT code, r²SCAN single point with density of states, 2 runs (24 atoms, 10×10×10 k-mesh for the density of states, spin-polarised): 3.6 min (5×5×5 k-mesh) and 4.4 min (7×7×7 k-mesh) on 16 vCPUs (AMD EPYC)."]}}